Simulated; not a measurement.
{"formula": "LiEuH3", "space_group": "Pm-3m", "property": "plasma frequency and Fermi velocity", "method": {"name": "r²SCAN", "program": "The DFT code and BoltzTraP2 26.3.1", "known_error": "In our tests on 28 metals, its plasma frequencies missed the measured ones by 13% in the median and were mostly too high, most of all in the magnets Fe and FeSn, at 1.7 and 2.6 times the measured."}, "notes": ["BoltzTraP2 interpolated the bands from 146 irreducible k-points. The sums over the Fermi surface are at 300 K, without spin–orbit coupling. The plasma frequency is Drude's, unscreened. All electrons are taken to have one mean free path λ, which isn't calculated. Correlations that make electrons heavier are left out.", "r²SCAN puts europium's filled 4f states too high, so the real crystal may be a semiconductor, with no Fermi surface.", "These are the figures of the magnetic order that is given, and can change much with that order.", "The remaining notes are on the crystal's structure and ground state.", "r²SCAN can make the volume of a compound of divalent Eu 5% too small.", "r²SCAN can choose the wrong magnetic order in a metal."], "caution": "Some of these results are doubtful; see the notes after them.", "values": {"plasma_frequency_eV": 1.07, "rms_fermi_velocity_1e5_m_per_s": 3.29, "resistivity_times_mean_free_path_1e-16_ohm_m2": 149, "spin_polarisation_of_current_percent": 100}, "structure": {"cell": {"a": 3.72}, "sites": [["Li", "1a", 0, 0, 0], ["Eu", "1b", 0.5, 0.5, 0.5], ["H", "3d", 0.5, 0, 0]], "relaxed_in": "r²SCAN", "starting_structure": "a measured one, of the deuterated compound, from the Crystallography Open Database"}, "ground_state": {"method": "r²SCAN", "program": "dft", "energy_above_hull_meV_per_atom": 0, "magnetic_order": "ferromagnetic"}, "notes_on_the_results": {"notes": ["The mean plasma frequency is 1.07 eV for the majority spin and 0.00 eV for the minority spin, which add in squares. In these sums the two spins have 0.04 and 0.00 states per eV and atom. With one relaxation time, the current's spin polarisation is 100%, in favour of the majority spin.", "In this method it has few carriers, whose number rests on a slight overlap of the bands, so these figures are only rough.", "The remaining notes are on the crystal's structure and ground state.", "Its volume ends 5% smaller than in the measured structure from which it began, which is beyond the usual error.", "r²SCAN puts europium's filled 4f states too high, which often closes a gap, and then makes its magnetic order unreliable. In that functional the crystal's electrons nearly fill whole bands, so the real one may well be a semiconductor."]}, "run_times": {"this_property": ["r²SCAN single point with band energies, 3 runs (5 atoms, 2,048 k-points, spin-polarised): from 8 s (bands at 60 k-points) to 11 s (bands at 320 k-points) on 4 vCPUs (AMD EPYC), summing to 28 s.", "BoltzTraP2, band interpolation and Boltzmann transport, 2 runs (5 atoms, 8 bands): 10 s (60 irreducible k-points) and 11 s (146 irreducible k-points) on 4 vCPUs (Intel Xeon).", "Together these used 3.3 vCPU-minutes."]}}